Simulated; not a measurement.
{"formula": "PbZnO3", "space_group": "R3c", "property": "orbital make-up of the electronic states", "method": {"name": "r²SCAN, with Löwdin's projections of the states", "program": "our DFT code", "known_error": "In our tests on 61 crystals, our DFT code and VASP agreed within 0.05 eV on a centre and 1 point on a share nine times in ten, but another choice of orbitals often changes a share by 10 to 60% of itself, and typically moves a centre by 0.1 eV, or by 0.3 for an early metal's d and 0.7 for a metal's p."}, "notes": ["Our DFT code projects the states on free atoms' orbitals, made orthogonal by Löwdin's method, and our own script averages over energy, so counts and shares are approximate.", "A shell's centre is the mean energy of the middle 80% of its filled states, over all its element's atoms, and its marks are the means around their 10% and 90% points. Its count includes its share of the bonds, so a formally empty shell has one too.", "What a shell has below the lowest energy that is counted, as in the 2s bands of N, O and F, is left out, so its count can be short.", "In our tests against measurement (in arXiv:1505.05245 and arXiv:2007.11150), r²SCAN put the d states of Zn and Cd 1.6 to 3.2 eV too high.", "Energies are from the valence-band top, and states are counted down to −12 eV, or −17 for Pb 6s and Zn 3d. A shell may have gaps between its marks, so its centre is a mean and needn't be a level. Weight in a distant band can pull a mark far out, and the centre too.", "The shares of the highest filled and the lowest empty state are means over any states that are degenerate with them. Those within 0.3 eV can differ, since a flatter band nearby can outweigh that state.", "The rest of the states lies in shells that aren't named, such as most elements' outer s, or in no orbital, as between the atoms. Most metals' empty p shells aren't projected on, so their neighbours' counts and shares take in part of that weight.", "These states are calculated without spin–orbit coupling, which would split Pb 6p.", "The remaining notes are on the crystal's structure and ground state.", "The gap of an oxide of Zn, Cd, In or tetravalent Sn in r²SCAN is often half the real one."], "values": {"filled_shells": {"Pb 6s": {"electrons_per_atom": 1.0, "centre_eV": -7.08, "lower_mark_eV": -8.4, "upper_mark_eV": -4.2}, "Pb 6p": {"electrons_per_atom": 0.9, "centre_eV": -3.61, "lower_mark_eV": -5.4, "upper_mark_eV": -1.7}, "Zn 3d": {"electrons_per_atom": 9.9, "centre_eV": -4.24, "lower_mark_eV": -5.1, "upper_mark_eV": -2.2}, "O 2p": {"electrons_per_atom": 5.0, "centre_eV": -2.39, "lower_mark_eV": -5.5, "upper_mark_eV": -0.5}}, "shares_within_0.3_eV_of_the_valence_band_top_percent": {"O 2p": 80, "Zn 3d": 17, "the rest": 2}, "shares_within_0.3_eV_of_the_conduction_band_bottom_percent": {"O 2p": 46, "Pb 6s": 23, "Zn 3d": 1, "Pb 6p": 1, "the rest": 30}, "shares_of_the_highest_filled_state_percent": {"O 2p": 79, "Zn 3d": 19, "the rest": 2}, "shares_of_the_lowest_empty_state_percent": {"O 2p": 41, "Pb 6s": 23, "the rest": 36}}, "structure": {"cell": {"a": 5.429, "c": 14.352}, "sites": [["Pb", "6a", 0, 0, 0], ["Zn", "6a", 0, 0, 0.218], ["O", "18b", 0.042, 0.3595, 0.2749]], "relaxed_in": "r²SCAN", "starting_structure": "a calculated one from the Materials Project"}, "ground_state": {"method": "r²SCAN", "program": "our DFT code", "energy_above_hull_meV_per_atom": 12, "magnetic_order": "none"}, "run_times": {"this_property": ["Our DFT code, r²SCAN single point with density of states (10 atoms, 7×7×7 k-mesh, 13×13×13 k-mesh for the density of states): 31 s on 16 vCPUs (AMD EPYC)."]}}